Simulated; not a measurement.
{"formula": "Hf3Si2", "space_group": "P4/mbm", "property": "surface energy and work function", "of": {"face": "(1 1 0)", "terminations": ["Hf, with 2 Hf at 0.76 Å beneath it as cut", "Si, with Hf2Si2 at 1.22 Å beneath it as cut"]}, "method": {"name": "r²SCAN on a slab", "program": "dft", "known_error": "In our r²SCAN tests, work functions were 0.2 eV too low on average and up to 0.7 (37 faces of 16 crystals), and five elements' mean surface energies within 21% of measurement; compounds' are untested."}, "notes": ["The surface stress is rough: in our test on one face of a metal, it went from 0.8 to 1.9 N/m with the mesh and the thickness.", "The cut breaks 27.6 Hf–Si (2.72 to 2.79 Å) and 24.8 Hf–Hf (3.17 to 3.66 Å) bonds per nm², for the two new faces together.", "The slab's two sides differ, so its energy and stress are their means, and any pair of numbers is in the order of the terminations.", "The slab is bare and stoichiometric. A learned potential (PET-OMat) chose its cut and starting positions, from which r²SCAN relaxed it, with its middle held. A reconstruction may have been missed, and no other thickness was tried.", "The values leave out spin–orbit coupling."], "structure": {"cell": {"a": 7.001, "c": 3.659}, "sites": [["Hf", "2a", 0, 0, 0], ["Hf", "4h", 0.1731, 0.6731, 0.5], ["Si", "4g", 0.3765, 0.8765, 0]], "relaxed_in": "r²SCAN", "starting_structure": "a calculated one from the Materials Project", "slab": {"atoms": 30, "thickness_A": 14.9, "surface_cell": {"a": 3.66, "b": 9.9, "gamma": 90.0}}}, "values": {"mean_surface_energy_J_per_m2": 2.41, "work_function_eV": [4.07, 4.57], "mean_tensile_surface_stress_averaged_over_directions_N_per_m": 2.2, "outer_atoms_move_out_from_slab_middle_A": [{"Hf": -0.13}, {"Si": -0.13}]}, "ground_state": {"method": "r²SCAN", "program": "dft", "energy_above_hull_meV_per_atom": 0, "magnetic_order": "none"}, "notes_on_the_results": {"notes": ["Another cut of this face gives 2.33 J/m², as the mean of its two sides."]}, "run_times": {"this_property": ["The learned potential PET-OMat, screening and relaxations of candidate slabs, 4 runs (at most 112 atoms): from 29 s (1 face) to 2.1 min (11 faces) on 16 vCPUs, summing to 4.1 min.", "r²SCAN relaxation in a fixed cell, 5 runs (cell with vacuum): from 2.4 min (20 atoms, 60 k-points, 4 steps) to 48 min (60 atoms, 20 k-points, 5 steps) on 16 vCPUs, summing to 75 min.", "r²SCAN single point, 10 runs: from 16 s (10 atoms, 1,200 k-points) to 11 min (60 atoms, 48 k-points, cell with vacuum) on 16 vCPUs (AMD EPYC), summing to 22 min.", "Together these used 27 vCPU-hours.", "These runs were for 5 cuts of its faces together."]}}